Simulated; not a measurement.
{"formula": "Sr2(CO3)2Cl", "space_group": "C2/m", "property": "relaxed structure and formation energy", "method": {"name": "r²SCAN", "program": "dft", "known_error": "On oxides and halides in our tests, it missed measured formation enthalpies by 0.07 eV per atom and volumes by 1% on average. Its competing phases and elements may have used any of our builds. Put on one zero, their energies agreed within 0.13 meV per atom in nine of ten, but about one magnetic run in fifty ended in another state."}, "notes": ["A learned potential took the relaxation's first steps, and DFT finished it. No distortion of lower symmetry was looked for, except any that an order of spins or orbitals brings, so the crystal may be unstable against one.", "The hull is built from a list of measured and predicted phases of these elements, in the same method. Most of those were relaxed by a learned potential and then loosely by DFT, which in a few left the potential's cell as it was.", "The states at the Fermi level are averaged over about 0.1 eV.", "A label such as O1 counts that element's sites, in the structure's order.", "Our list of phases has no other structure of this formula, so none was compared.", "Without a U, r²SCAN can turn an insulating oxide or halide with moments into a metal.", "r²SCAN can give a metal moments that are too large, or that the real one lacks, and can choose the wrong order."], "caution": "Some of these results are doubtful; see the notes after them.", "values": {"formation_energy_eV_per_atom": -2.175, "energy_above_hull_meV_per_atom": 81, "cohesive_energy_eV_per_atom": 5.55, "band_gap_eV": 0.0, "states_at_fermi_level_per_eV_per_atom": 0.57, "unenhanced_sommerfeld_coefficient_mJ_per_K2_per_mol_of_atoms": 1.35, "density_g_per_cm3": 3.46, "volume_Å3_per_atom": 14.43, "magnetic_order": "ferromagnetic", "kind_of_order_is_decided_in_this_method": false, "net_moment_μB_per_formula_unit": 1.0, "dimensions_of_bonding": 3, "is_polar": false, "nearest_neighbours_Å": {"C–O": 1.27, "Sr–O": 2.54, "C–Cl": 3.03}, "neighbours": {"Sr": "6 O (2 at 2.54, 2 at 2.61 and 2 at 2.67 Å) and 2 Cl at 3.09 Å [2 more O at 3.46 Å]", "C": "3 O (1 at 1.27 and 2 at 1.28 Å)", "O1": "1 C at 1.27 Å and 2 Sr at 2.54 Å", "O2": "1 C at 1.28 Å and 2 Sr at 2.61 and 2.67 Å", "Cl": "2 C at 3.03 Å and 4 Sr at 3.09 Å"}, "shortest_distances_of_other_pairs_Å": {"Sr–C": 3.4}, "lowest_mixture_of_other_formulas": [{"formula": "SrCO3", "space_group": "Pnma", "share_of_atoms": 0.682, "formation_energy_eV_per_atom": -2.464, "structure_is_from": "the Materials Project"}, {"formula": "CO2", "space_group": "Pa-3", "share_of_atoms": 0.136, "formation_energy_eV_per_atom": -1.365, "structure_is_from": "the Materials Project"}, {"formula": "SrCl2", "space_group": "Fm-3m", "share_of_atoms": 0.136, "formation_energy_eV_per_atom": -2.853, "structure_is_from": "the Materials Project"}, {"formula": "O2", "space_group": "C2/m", "share_of_atoms": 0.045, "formation_energy_eV_per_atom": -0.028, "structure_is_from": "the Materials Project"}], "energy_above_that_mixture_meV_per_atom": 81}, "structure": {"cell": {"a": 8.847, "b": 8.437, "c": 4.505, "beta": 109.21}, "sites": [["Sr", "4g", 0, 0.2504, 0], ["C", "4i", 0.3205, 0, 0.3923], ["O", "4i", 0.3906, 0, 0.6868], ["O", "8j", 0.2135, 0.3688, 0.7583], ["Cl", "2c", 0, 0, 0.5]], "relaxed_in": "r²SCAN", "before_relaxation": {"source": "a calculated one from the Alexandria database", "space_group": "C2/m", "cell": {"a": 8.984, "b": 8.503, "c": 4.589, "beta": 109.56}, "sites": [["Sr", "4g", 0, 0.2512, 0], ["C", "4i", 0.3196, 0, 0.3909], ["O", "4i", 0.3914, 0, 0.6835], ["O", "8j", 0.2152, 0.3686, 0.759], ["Cl", "2c", 0, 0, 0.5]]}}, "notes_on_the_results": {"notes": ["Through its 6 O and 2 Cl, Sr shares edges with 4 Sr, and corners with 4 Sr and 6 C. Through its 3 O, C shares corners with 6 Sr.", "The formation energy is relative to fcc Sr (ferromagnetic in r²SCAN, unlike the real metal; the moments lower that metal by about 8 meV per Sr atom), graphite, O₂ molecules and Cl₂ molecules.", "The magnetic order is undecided, since a rougher run with opposed spins, which are slight within the atomic spheres, ended near or below parallel spins and wasn't followed up.", "Its Fermi level lies about 0.1 eV above a gap of about 0.4 eV, with 1 electron between them for every 11 atoms, and about 0.3 eV below a gap of about 5.3 eV, with 1 hole between them for every 11 atoms."]}, "run_times": {"relaxation_and_ground_state": ["The learned potential PET-MAD, first guess at the structure, which DFT may not use (11 atoms): 13 s on 4 vCPUs (Intel Xeon).", "r²SCAN single point, 7 runs (11 atoms): from 8 s (120 k-points, light settings) to 24 s (120 k-points, spin-polarised, light settings) on 4 vCPUs (Intel Xeon), summing to 1.7 min.", "r²SCAN single point, 6 runs: from 6 s (11 atoms, 120 k-points, spin-polarised, light settings) to 14 s (11 atoms, 528 k-points, spin-polarised) on 16 vCPUs (Intel Xeon), summing to 58 s.", "r²SCAN relaxation, 3 runs (11 atoms): from 15 s (288 k-points, 5 steps) to 21 s (288 k-points, spin-polarised, 6 steps) on 16 vCPUs (Intel Xeon), summing to 54 s.", "r²SCAN single point with band energies, 3 runs (11 atoms, 528 k-points, spin-polarised): from 20 s (bands at 46 k-points) to 27 s (bands at 401 k-points) on 16 vCPUs (Intel Xeon), summing to 71 s.", "Together these used 57 vCPU-minutes."]}}